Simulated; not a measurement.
{"formula": "K2MnP2O7", "space_group": "P2_1/c", "property": "altermagnetism and spin splitting", "method": {"name": "r²SCAN+U (U = 1.7 eV on Mn)", "program": "dft", "known_error": "Its classing of a given order agreed with a second analysis for all 137 antiferromagnets in our tests, so it is as sure as the calculated order and structure."}, "notes": ["The remaining notes are on the crystal's structure and ground state.", "In our tests on oxides of divalent Mn or Ni, the gap in r²SCAN with a U was mostly too narrow, by up to 1.8 eV.", "r²SCAN+U can choose the wrong magnetic order, or give one to a crystal that really has none."], "structure": {"cell": {"a": 9.573, "b": 5.532, "c": 13.832, "beta": 117.54}, "sites": [["K", "4e", 0.0063, 0.2318, 0.1352], ["K", "4e", 0.4643, 0.2249, 0.322], ["Mn", "4e", 0.2683, 0.2409, 0.5196], ["P", "4e", 0.1687, 0.7405, 0.1388], ["P", "4e", 0.3277, 0.7224, 0.3799], ["O", "4e", 0.0086, 0.2299, 0.4314], ["O", "4e", 0.1854, 0.7004, 0.7598], ["O", "4e", 0.2455, 0.5449, 0.614], ["O", "4e", 0.2508, 0.5011, 0.146], ["O", "4e", 0.283, 0.0311, 0.8984], ["O", "4e", 0.3127, 0.5898, 0.9539], ["O", "4e", 0.4789, 0.7322, 0.3699]], "relaxed_in": "r²SCAN+U (U = 1.7 eV on Mn)", "starting_structure": "a calculated one from the Materials Project"}, "values": {"is_altermagnet": false, "largest_spin_moment_within_a_sphere_μB": 4.29, "best_other_order_less_best_altermagnet_meV_per_magnetic_atom": -1.3}, "ground_state": {"method": "r²SCAN+U", "program": "dft", "energy_above_hull_meV_per_atom": 0, "magnetic_order": "antiferromagnetic"}, "notes_on_the_results": {"notes": ["In the calculated order, spins are opposed in all of the Mn–Mn pairs at 5.41 Å and in all at 5.51 Å. The real crystal's pattern can be another.", "It isn't an altermagnet, since an inversion takes one spin's atoms to the other's, which makes the two spins' bands the same at every k-point. Of the orders that were searched, the best altermagnet lies 1.3 meV per Mn higher. That compares the best order of each sort on the structure and k-points of the search's rougher runs, and so leaves out what each gains by relaxing."]}}